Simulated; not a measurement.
{"formula": "Bi2PdO4", "space_group": "P4/ncc", "property": "Seebeck coefficient against doping and temperature", "of": {"carriers": "electrons"}, "method": {"name": "Boltzmann equation at a constant relaxation time, on HSE06's bands with spin–orbit coupling, as our own script fitted them to its levels and r²SCAN's", "program": "The DFT code and BoltzTraP2 26.3.1", "known_error": "In our tests on 16 doped crystals with gaps under 1 eV in r²SCAN, it missed 66 measured coefficients by 20 μV/K in the median, and nine in ten by under 70. Our checks add no k-points between the lines that a note describes, so a value can occasionally be off by several times what they show, above all where many bands cross near an edge, as in a supercell."}, "notes": ["Each mass is that of one parabolic band with as many electrons and the same conductivity or Seebeck coefficient.", "The values without an axis are for grains of all orientations side by side.", "While one sign of carrier conducts, the coefficient depends on how the relaxation time changes with energy, and not on its length. The second set of values has scattering in proportion to the density of states, which in doped crystals missed measurements by more, nearly always falling short, and sometimes had the wrong sign.", "The highest power factor is sought among the dopings of 10¹⁷ to 10²¹ per cm³ that give the coefficient the carriers' own sign, and leave the Fermi level within 0.5 eV of the gap.", "Doping only moves the Fermi level in the static crystal's bands, which is crude at 10²¹ per cm³. Phonon drag and polarons are left out, and whether the crystal can be so doped or so heated isn't calculated."], "caution": "The crystal's structure or ground state is in some doubt; see the notes after the results.", "structure": {"origin_choice": 2, "cell": {"a": 8.654, "c": 5.948}, "sites": [["Bi", "8f", 0.0787, 0.9213, 0.25], ["Pd", "4c", 0.25, 0.25, 0.0811], ["O", "16g", 0.0432, 0.1406, 0.0879]], "relaxed_in": "r²SCAN", "starting_structure": "a measured one from the Crystallography Open Database"}, "values": {"net_doping_per_cm3": [1e+18, 1e+19, 1e+20, 1e+21], "seebeck_coefficient_microvolt_per_K": {"300 K": [-509, -313, -138, -37], "600 K": [-604, -406, -216, -70], "900 K": [-654, -459, -265, -95]}, "seebeck_coefficient_with_scattering_by_density_of_states_microvolt_per_K": {"300 K": [-466, -271, -104, -23], "600 K": [-556, -359, -173, -42], "900 K": [-606, -410, -218, -58]}, "seebeck_coefficient_by_axis_microvolt_per_K": {"a": {"300 K": [-512, -315, -136, -38], "600 K": [-602, -404, -214, -71], "900 K": [-655, -457, -263, -97]}, "c": {"300 K": [-502, -308, -144, -37], "600 K": [-608, -411, -223, -68], "900 K": [-652, -463, -269, -92]}}, "conductivity_over_relaxation_time_1e18_per_ohm_m_s": {"300 K": [0.034, 0.34, 3.3, 34], "600 K": [0.033, 0.33, 3.3, 33], "900 K": [0.033, 0.33, 3.3, 32]}, "conductivity_over_relaxation_time_by_axis_1e18_per_ohm_m_s": {"a": {"300 K": [0.036, 0.36, 3.6, 35], "600 K": [0.036, 0.35, 3.5, 34], "900 K": [0.035, 0.35, 3.5, 33]}, "c": {"300 K": [0.029, 0.29, 2.7, 32], "600 K": [0.029, 0.29, 2.9, 31], "900 K": [0.03, 0.29, 3.0, 29]}}, "undoped_seebeck_coefficient_microvolt_per_K": {"900 K": -53}, "undoped_seebeck_coefficient_with_scattering_by_density_of_states_microvolt_per_K": {"900 K": -409}, "undoped_seebeck_coefficient_by_axis_microvolt_per_K": {"a": {"900 K": -871}, "c": {"900 K": 490}}, "undoped_conductivity_over_relaxation_time_1e18_per_ohm_m_s": {"900 K": 0.0025}, "undoped_conductivity_over_relaxation_time_by_axis_1e18_per_ohm_m_s": {"a": {"900 K": 0.0015}, "c": {"900 K": 0.0044}}, "undoped_carriers_of_each_sign_per_cm3": {"900 K": 4.1e+16}, "fermi_level_above_the_conduction_band_bottom_eV": {"300 K": [-0.09, -0.03, 0.06, 0.3], "600 K": [-0.23, -0.11, 0.02, 0.3], "900 K": [-0.4, -0.22, -0.02, 0.28]}, "conductivity_mass_in_electron_masses": {"300 K": [0.84, 0.84, 0.86, 0.84], "600 K": [0.85, 0.85, 0.85, 0.85], "900 K": [0.85, 0.85, 0.85, 0.88]}, "seebeck_mass_in_electron_masses": {"300 K": [1.1, 1.1, 1.2, 1.2], "600 K": [1.2, 1.2, 1.2, 1.2], "900 K": [1.2, 1.2, 1.2, 1.1]}, "highest_power_factor_over_relaxation_time_1e10_W_per_m_K2_s": {"300 K": 6.3, "600 K": 19, "900 K": 33}, "doping_at_that_power_factor_per_cm3": {"300 K": 1e+20, "600 K": 4e+20, "900 K": 5e+20}, "seebeck_coefficient_at_that_power_factor_microvolt_per_K": {"300 K": -116, "600 K": -124, "900 K": -141}, "gap_of_these_bands_eV": 1.43}, "ground_state": {"method": "r²SCAN", "program": "dft", "energy_above_hull_meV_per_atom": 0, "magnetic_order": "none"}, "notes_on_the_results": {"notes": ["The bands are r²SCAN's, corrected by a fit to HSE06's own levels at 35 k-points. Near the edges the fit misses a point that is left out of it by about 5 meV, on average.", "The bands have a gap of 1.43 eV, against a gap of 0.25 eV in r²SCAN with spin–orbit coupling.", "Within 0.3 eV of their bottom, the conduction bands have minima at a point near k = (0, 0, 0.42) (2 valleys). Here k is in the reciprocal axes of the conventional cell. Valleys with a barrier of under 15 meV between them count as one. Where two bands cross, the interpolation can make the crossing look like a valley.", "The sums count the calculated bands' states within 1.2 eV of the band edges, with BoltzTraP2's limit on the Fermi function's argument (fd._FD_XMAX) set to 60. For the second set, our script finds the mean squared velocity at each energy in bins of 0.005 meV, on up to eight randomly shifted k-meshes.", "BoltzTraP2 interpolated the bands from 403 k-points that symmetry leaves distinct, and misses further points near the edges by about 1 meV. The crystal's lattice planes lie up to 8.7 Å apart, so each k-point near a band edge was put on a line of 12 across the zone, at right angles to those planes. As a check, the sums were repeated with lines of half as many, with other random shifts. That changes the given tables of Seebeck coefficients and conductivities by 1% or less, with a coefficient's size taken as at least 86 μV/K and at most 500.", "The undoped values hang on the gap, and the coefficient above all on the assumption that electrons and holes have the same relaxation time. At 900 K they hold only for a perfect crystal, since a real one's defects can outnumber so few carriers. At 300 and 600 K so few carriers cross the gap that they aren't given.", "The remaining notes are on the crystal's structure and ground state.", "The ground state's band edges weren't searched for again with spin–orbit coupling, so its gap with that may be too wide.", "In r²SCAN, a gap as narrow as this crystal's is often half the real one, or less."]}, "run_times": {"this_property": ["r²SCAN+SOC single point with band energies, 9 runs (28 atoms, 54 k-points): from 23 s (bands at 5 k-points) to 1.7 min (bands at 46 k-points) on 16 vCPUs (AMD EPYC), summing to 8.3 min.", "Gaussian-process model of a hybrid's correction to the bands, 3 runs: 1 to 2 s each on 4 vCPUs (AMD EPYC), summing to 4 s.", "HSE06+SOC single point with band energies, 5 runs (28 atoms, 8 k-points, bands at 6 k-points, light settings): 1.7 to 2.1 min each on 32 vCPUs (AMD EPYC), summing to 9.6 min.", "r²SCAN+SOC single point with band energies, 4 runs (28 atoms, 54 k-points): from 77 s to 5.0 min (both of those: bands at 47 k-points) on 16 vCPUs (Intel Xeon), summing to 12 min.", "BoltzTraP2, band interpolation and Boltzmann transport, 2 runs (28 atoms, 10 bands): 15 s (403 irreducible k-points) and 16 s (322 irreducible k-points) on 4 vCPUs (Intel Xeon).", "BoltzTraP2, band interpolation and search for valleys (28 atoms, 10 bands, 220 irreducible k-points): 5 s on 4 vCPUs (Intel Xeon).", "Together these used 11 vCPU-hours."]}}